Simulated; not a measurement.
{"formula": "YCo4Ga", "space_group": "F-43m", "property": "optical response and colour of a metal", "method": {"name": "r²SCAN", "program": "dft", "known_error": "In our tests on 21 metals, its reflectance near 633 nm missed the measured one by 4 percentage points in the median, but by 19 to 28 in copper, TiN and AuAl₂, and in an earlier test by 38 in VN."}, "notes": ["The spectrum is that of independent particles, without local fields or spin–orbit coupling. The free electrons' damping isn't calculated, but taken as 0.1 eV. The transitions between bands are smeared by 0.1 eV, and their lifetimes, which would smooth peaks and dips, are left out.", "A reflectance is a flat surface's at normal incidence, and the colour is that of its mirror reflection in daylight. They and ε are means over polarisations. The film is free-standing and has that mean ε, and the sunlight is AM1.5G. The sphere is far smaller than the wavelength, and a value for a range is a mean over photon energy.", "These are the figures of the magnetic order that is given, and can change much with that order. The plasma energy and colour can be far off if the moments are false.", "The lowest plasmon is taken as the first energy at which ε₁ rises through zero with an ε₂ under 2, or under 5 if that zero is sharp. The strongest peak of energy loss can lie far higher. Over 8 eV ε₁ often grazes zero, so the plasmon can be many eV wide, and another zero could have counted. Its energy hasn't been tested against measurement.", "The remaining notes are on the crystal's structure and ground state.", "r²SCAN puts the magnetic metals Cr, Fe and Co too low in energy beside many of their compounds, so one that has been made can seem unstable, most of all where that element is among its competing phases.", "r²SCAN can give a metal moments that are too large, or that the real one lacks, and can choose the wrong order."], "structure": {"cell": {"a": 6.954}, "sites": [["Y", "4a", 0, 0, 0], ["Co", "16e", 0.625, 0.625, 0.625], ["Ga", "4c", 0.25, 0.25, 0.25]], "relaxed_in": "r²SCAN", "starting_structure": "a calculated one from the Alexandria database"}, "values": {"unscreened_plasma_energy_of_free_electrons_eV": 3.72, "lowest_plasmon_eV": 14.99, "interband_onset_eV": null, "reflectance_percent": {"450 nm": 54, "550 nm": 59, "633 nm": 55, "650 nm": 54}, "permittivity_at_633_nm": {"ε1": 2.9, "ε2": 24}, "interband_ε2": {"0.5 eV": 97, "0.75 eV": 65, "1 eV": 32, "1.25 eV": 23, "1.5 eV": 22, "2 eV": 25, "3 eV": 13, "5 eV": 10}, "colour_CIELAB": {"L*": 81, "a*": -3, "b*": 4, "C*": 5}, "sunlight_absorbed_by_an_opaque_piece_percent": 40, "daylight_through_a_10_nm_film_percent": 19, "absorption_of_a_small_sphere_in_water_um2_per_um3": {"400 to 700 nm": 15, "700 to 1350 nm": 5.5}, "mean_interband_ε2_from_800_to_2500_nm": 44}, "ground_state": {"method": "r²SCAN", "program": "dft", "energy_above_hull_meV_per_atom": 153, "magnetic_order": "ferromagnetic"}, "notes_on_the_results": {"notes": ["The mean ε₁ first rises through zero at 1.43 eV, but with an ε₂ of 21 that is too damped to count as a plasmon. The lowest zero that is sharp, or has little loss, is the plasmon at 14.99 eV.", "The mean ε₂ of the transitions between bands is already over 1 at 0.3 eV, the lowest energy that is looked at, so no onset is given. A clear window, in which it stays under 1 just above the plasmon, is looked for only where the plasmon lies under 5 eV.", "The absorption of a small sphere of it in water has no strong, clear peak between 0.5 and 5 eV, but rises to 51 μm² per μm³ by 5 eV. The sphere's plasmon needs ε₁ near −3.5 and a small ε₂.", "The remaining notes are on the crystal's structure and ground state.", "Another structure of this formula, one built by analogy with a form of TbCo₄Ga, in space group P6/mmm, lies 129 meV per atom below the crystal."]}, "run_times": {"this_property": ["r²SCAN single point with independent-particle optics (6 atoms, 1,024 k-points, 102 bands, k·p interpolation between the k-points, spin-polarised): 2.4 min on 4 vCPUs (Intel Xeon)."]}}